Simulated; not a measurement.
{"formula": "La3Pt4Zn4", "space_group": "Immm", "property": "relaxed structure and formation energy", "method": {"name": "r²SCAN", "program": "our DFT code", "known_error": "On alloys and other crystals with few anions or none in our tests, it missed measured formation enthalpies by 0.05 eV per atom and volumes by 1.5% on average."}, "notes": ["A learned potential took the relaxation's first steps, and DFT finished it. No distortion of lower symmetry was looked for, except any that an order of spins or orbitals brings, so the crystal may be unstable against one.", "The values with spin–orbit coupling rest on a further run, with no atom moved. All the others leave it out. In our tests on six compounds, our DFT code and VASP differed by 0.01 eV per atom on average in the coupling's effect on the formation energy.", "The hull is built from a list of measured and predicted phases of these elements, in the same method. Most of those were relaxed by a learned potential and then loosely by DFT, which in a few left the potential's cell as it was.", "In our tests the cohesive energies of 22 transition metals missed by 0.4 eV per atom on average, and a compound carries its elements' errors in proportion.", "The states at the Fermi level are averaged over about 0.1 eV.", "A label such as La1 counts that element's sites, in the structure's order.", "The formation energy is relative to double hcp La, fcc Pt and hcp Zn.", "Our list of phases has no other structure of this formula, so none was compared."], "structure": {"cell": {"a": 4.139, "b": 7.504, "c": 14.458}, "sites": [["La", "2a", 0, 0, 0], ["La", "4j", 0.5, 0, 0.3727], ["Pt", "4h", 0, 0.2034, 0.5], ["Pt", "4i", 0, 0, 0.2183], ["Zn", "8l", 0, 0.3079, 0.326]], "relaxed_in": "r²SCAN", "before_relaxation": {"source": "a calculated one from the Materials Project", "space_group": "Immm", "cell": {"a": 4.176, "b": 7.572, "c": 14.481}, "sites": [["La", "2a", 0, 0, 0], ["La", "4j", 0.5, 0, 0.3718], ["Pt", "4h", 0, 0.1985, 0.5], ["Pt", "4i", 0, 0, 0.2175], ["Zn", "8l", 0, 0.307, 0.3262]]}}, "values": {"formation_energy_eV_per_atom": -0.963, "energy_above_hull_meV_per_atom": 0, "cohesive_energy_eV_per_atom": 4.64, "band_gap_eV": 0.0, "states_at_fermi_level_per_eV_per_atom": 0.49, "unenhanced_sommerfeld_coefficient_mJ_per_K2_per_mol_of_atoms": 1.15, "density_g_per_cm3": 10.79, "volume_Å3_per_atom": 20.41, "magnetic_order": "none", "formation_energy_with_spin_orbit_eV_per_atom": -0.937, "band_gap_with_spin_orbit_eV": 0.0, "states_at_fermi_level_with_spin_orbit_per_eV_per_atom": 0.49, "dimensions_of_bonding": 3, "is_polar": false, "nearest_neighbours_Å": {"Pt–Zn": 2.6, "La–Pt": 3.04}, "neighbours": {"La1": "6 Pt (4 at 3.04 and 2 at 3.16 Å) and 8 Zn at 3.56 Å", "La2": "6 Pt (2 at 3.04 and 4 at 3.16 Å), 6 Zn (4 at 3.17 and 2 at 3.21 Å) and 1 La at 3.68 Å", "Pt1": "2 Zn at 2.64 Å (145° apart), 6 La (2 at 3.04 and 4 at 3.16 Å) and 1 Pt at 3.05 Å", "Pt2": "6 Zn (4 at 2.60 and 2 at 2.79 Å) and 3 La (2 at 3.04 and 1 at 3.16 Å)", "Zn": "4 Pt (2 at 2.60, 1 at 2.64 and 1 at 2.79 Å), 3 Zn (1 at 2.88 and 2 at 3.14 Å) and 5 La (2 at 3.17, 1 at 3.21 and 2 at 3.56 Å)"}, "lowest_mixture_of_other_formulas": [{"formula": "La2Pt3Zn2", "space_group": "Cmcm", "share_of_atoms": 0.424, "formation_energy_eV_per_atom": -1.018, "structure_is_from": "Alexandria"}, {"formula": "LaPtZn", "space_group": "Pnma", "share_of_atoms": 0.364, "formation_energy_eV_per_atom": -0.972, "structure_is_by_analogy": true}, {"formula": "LaPt2Zn4", "space_group": "P4_2/mnm", "share_of_atoms": 0.212, "formation_energy_eV_per_atom": -0.74, "structure_is_from": "Alexandria"}], "energy_above_that_mixture_meV_per_atom": -20}, "notes_on_the_results": {"notes": ["The relaxed crystal is itself among the listed phases, one from the Materials Project, and the Materials Project or the COD lists a sample in its space group.", "No lower state came from starting with parallel or opposed spins."]}, "run_times": {"relaxation_and_ground_state": ["Our DFT code, r²SCAN single point, 10 runs (11 atoms): from 8 s (135 k-points, light settings) to 67 s (135 k-points, spin-polarised, light settings) on 4 vCPUs (AMD EPYC), summing to 4.8 min.", "Our DFT code, r²SCAN single point, 3 runs (22 atoms, spin-polarised, light settings): from 36 s to 81 s (both of those: 120 k-points) on 16 vCPUs (AMD EPYC), summing to 2.8 min.", "Our DFT code, r²SCAN relaxation (11 atoms, 192 k-points, 6 steps): 28 s on 16 vCPUs (AMD EPYC).", "Our DFT code, r²SCAN single point with band energies (11 atoms, 192 k-points, bands at 171 k-points): 45 s on 16 vCPUs (Intel Xeon).", "Our DFT code, r²SCAN single point with density of states (11 atoms, 80 k-points, 640-point k-mesh for the density of states): 8 s on 16 vCPUs (AMD EPYC).", "Our DFT code, r²SCAN+SOC single point with density of states (11 atoms, 80 k-points, 640-point k-mesh for the density of states): 2.2 min on 16 vCPUs (AMD EPYC).", "Together these used 2.0 vCPU-hours."]}}